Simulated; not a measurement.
{"film": "amorphous Ga–Zn oxide (Ga:Zn = 5:1)", "defect": "one H in an oxygen vacancy", "method": "Plane-wave PAW DFT in VASP 6.6.1, with the potentials In_d, Ga_d_GW, Zn, O and H, at 450 eV, in a periodic amorphous cell of about 72 metal atoms, made self-consistent at the one k-point (¼, ¼, ¼). Each run begins with a rough one in PBEsol, which in a charged cell gives a BRMIX warning, as it starts from neutral atoms. Every run is a single point at a structure that r²SCAN relaxed in our DFT code, in a cell that a learned potential had quenched. A defect's structure is a minimum from a search about one site. It needn't be the lowest there, nor its charge the stable one. The cell has one defect for about 100 O, and a uniform background cancels any charge. Its O are matched to the perfect film's by the least movement, which also names any vacant site, and a distance from the defect is from the nearest of that site and its H. r²SCAN and LAK are meta-GGAs, and HSE06 is a screened hybrid. A hyperfine coupling, as ESR or ENDOR sees it, is between the cell's one unpaired electron and a nucleus, with the atoms at rest, scalar relativity and no spin–orbit coupling. It has an isotropic (Fermi contact) part and a dipolar one, and its principal values include both. The core's polarisation is included for O, and left out for the metals. The nuclear g-factors are 5.586 for ¹H, −0.758 for ¹⁷O, 1.231 for ¹¹⁵In, 1.344 for ⁶⁹Ga and 0.350 for ⁶⁷Zn, from PySCF's table. An atom's spin is that within its own sphere, so the atoms' spins add up to less than one, and H's small sphere holds only about 37% of a neutral H atom's. The spread is the share of the atoms over which the spin lies, by the participation ratio of their spins' sizes. The pattern's standard deviation is that in field of all the ESR lines together, resolved splittings included, from the couplings of all the cell's In, Ga and H, taken as those isotopes, over all directions, at a g of 2 and in a much greater field. It isn't one line's width, and where one nucleus gives most of it, ESR may see separate lines. In, Ga and Zn count as bonded to O within 2.65, 2.35 and 2.5 Å, and to H within 2.45, 2.2 and 2.25, and H to O within 1.3.", "film's_making": "The film is modelled by 8 cubic, periodic and stoichiometric cells of 174 atoms, with no surface and no hydrogen of their own. A learned potential cooled each from a melt, at 10 K/ps from 1,900 to 700 K, at no pressure. r²SCAN relaxed the cells to zero pressure, though a cube keeps a shear stress of about 1 GPa, and aged them: it put a vacancy (neutral, and +2) or a proton at each O, or a hydride beside each metal atom, relaxed, undid that and relaxed again, and kept any form that was over 0.04 eV lower with no O–O or metal–metal bond. A wider search can still find lower ones. A sputtered or ALD film isn't made so, and its structure may differ.", "known_errors": "Such a form is almost never the stable one, and many sites have none. Of about 2,100, 99% lay over the mean of the two neighbouring charges in HSE06, and a neutral H atom by 1.7 to 3.2 eV. In eight small radicals in r²SCAN, each element's largest principal values were on average within 3% of those of PySCF with all electrons. In another, whose spin lies in a p orbital of O, r²SCAN's isotropic part there was 50% too large, and HSE06's 4%. At a Zn with spin in its d shell, the core's term that is left out can exceed the isotropic coupling. In six defects' cells in r²SCAN, four k-points moved the largest isotropic coupling by at most 3%, though in three the gap closed, so a larger cell, which wasn't tried, might not hold the electron so. LAK's and HSE06's values are at r²SCAN's structure, and would differ at their own. No second code has repeated a film.", "lab_check": "Against the largest principal values at ten nuclei, of interstitial Zn in ZnSe, H in CaF₂, muonium in MgO and the radicals ZnH, GaO and InO, HSE06's median miss was 5%, with eight within 30%, which passes our bars of 15% and three quarters. r²SCAN's was 5%, and LAK's 6%. But the only Ga and In among them, in GaO and InO, were 46 and 68% too small in HSE06, 30 and 44% in r²SCAN, and 10 and 12% in LAK. We found no measured coupling of a vacancy, or in a film.", "series": "Hyperfine couplings: single H atoms in oxygen vacancies in amorphous Ga–Zn oxide (Ga:Zn = 5:1)", "cell": {"name": "cell 1, site 154", "atoms_with_no_defect": "Ga60 Zn12 O102", "side_Å": 12.77, "film's_density_g/cm³": 5.2}, "charge": "0", "hydrogen_is": "H on metal", "metals_about_the_vacant_site_in_the_perfect_film": "Ga2Zn", "atoms_within_4_Å_of_the_defect_or_described_below,_by_their_numbers_in_this_cell,_xyz_in_Å": "the vacant site: -0.10 -0.31 0.77; H 173: 0.00 0.00 0.00; Ga 53: 0.14 -1.55 -0.62; Zn 70: 0.32 1.78 -0.21; Ga 50: -0.82 -0.74 2.54; O 130: 1.88 -1.10 -1.21; O 105: -1.76 -1.56 -1.10; O 117: -1.21 2.18 1.00; O 169: 0.12 -3.17 0.42; O 109: 1.00 1.76 -2.13; O 123: 0.11 -2.27 3.16; O 137: -3.19 0.05 0.87; Ga 19: -2.68 1.62 0.07; O 96: -1.93 1.92 -1.70; Ga 31: -2.98 -1.67 0.24; O 152: 2.34 2.16 0.60; O 125: -2.26 -2.56 1.67; O 74: -0.40 0.45 3.96; O 75: 2.26 0.03 3.13; O 163: 2.65 -2.36 1.24; Ga 1: 1.26 -3.25 2.11; O 139: 0.41 -2.90 -2.22; O 72: -2.55 -0.71 3.51; O 77: -1.06 -0.50 -3.56; Ga 59: 2.70 1.70 2.46; Ga 11: 3.47 -1.75 -0.31; Ga 47: -1.55 1.24 -3.39; Ga 21: 2.27 0.88 -3.12; Zn 61: 0.16 -2.87 5.04; Ga 15: -1.93 0.18 5.14", "about_this_form": ["In r²SCAN this form's highest filled level lies over the conduction edge or within 0.3 eV of it, so in a larger cell the band may take its electrons."], "electrons": "one more than O²⁻, OH⁻, H⁻ and H₂ need", "spin's_spread": {"r²SCAN": 0.018, "LAK": 0.018, "HSE06": 0.016}, "atom_with_the_most_spin_in_its_sphere": {"r²SCAN": "Ga 50", "LAK": "Ga 50", "HSE06": "Ga 50"}, "nuclei,_which_are_any_H_and_the_atoms_with_the_most_spin_or_contact_density": [{"nucleus": "¹H of atom 173", "neighbours_(and_how_many_O_each_metal_has)": "Ga at 1.68 Å (4 O), Zn at 1.82 Å (4 O); nearest O at 2.50 and 2.60 Å", "spin_in_s,_p_and_d": {"r²SCAN": "0.019 0.001 0.000", "LAK": "0.020 0.001 0.000", "HSE06": "0.017 0.001 0.000"}, "isotropic_coupling_MHz": {"r²SCAN": 78.9, "LAK": 81.4, "HSE06": 68.0}, "principal_values_MHz": {"r²SCAN": [72.3, 74.4, 90.0], "LAK": [75.0, 76.9, 92.2], "HSE06": [61.1, 62.9, 79.9]}}, {"nucleus": "⁶⁹Ga of atom 50", "neighbours": "O at 1.89, 1.90 and 1.99 Å; nearest metal Ga at 2.97 Å", "from_the_defect_Å": 1.96, "in_the_perfect_film": "O at 1.85, 1.86, 1.88 and 1.97 Å; nearest metal Ga at 2.98 Å", "moved_from_there_Å": 0.12, "spin_in_s,_p_and_d": {"r²SCAN": "0.241 0.142 -0.005", "LAK": "0.248 0.139 -0.007", "HSE06": "0.249 0.140 -0.001"}, "isotropic_coupling_MHz": {"r²SCAN": 4788, "LAK": 5034, "HSE06": 4889}, "principal_values_MHz": {"r²SCAN": [4706, 4707, 4951], "LAK": [4947, 4949, 5208], "HSE06": [4805, 4806, 5056]}}, {"nucleus": "¹⁷O of atom 123", "neighbours_(and_how_many_O_each_metal_has)": "Ga at 1.84 Å (5 O), Ga at 1.89 Å (3 O), Zn at 1.97 Å (5 O)", "from_the_defect_Å": 3.1, "in_the_perfect_film": "Ga at 1.84 Å (5 O), Ga at 1.86 Å (4 O), Zn at 1.98 Å (5 O)", "moved_from_there_Å": 0.09, "spin_in_s,_p_and_d": {"r²SCAN": "0.007 0.047 0.000", "LAK": "0.007 0.050 0.000", "HSE06": "0.008 0.047 0.000"}, "isotropic_coupling_MHz": {"r²SCAN": -66.0, "LAK": -65.6, "HSE06": -66.8}, "principal_values_MHz": {"r²SCAN": [-56.0, -56.5, -85.5], "LAK": [-55.8, -56.2, -84.8], "HSE06": [-56.6, -57.1, -86.6]}}, {"nucleus": "¹⁷O of atom 74", "neighbours_(and_how_many_O_each_metal_has)": "Ga at 1.82 Å (4 O), Ga at 1.90 Å (3 O), Ga at 1.95 Å (5 O)", "from_the_defect_Å": 3.29, "in_the_perfect_film": "Ga at 1.83 Å (4 O), Ga at 1.88 Å (4 O), Ga at 1.97 Å (5 O)", "moved_from_there_Å": 0.12, "spin_in_s,_p_and_d": {"r²SCAN": "0.006 0.042 0.000", "LAK": "0.006 0.045 0.000", "HSE06": "0.006 0.041 0.000"}, "isotropic_coupling_MHz": {"r²SCAN": -55.0, "LAK": -56.7, "HSE06": -53.9}, "principal_values_MHz": {"r²SCAN": [-45.8, -46.3, -73.0], "LAK": [-47.6, -47.8, -74.8], "HSE06": [-44.8, -45.1, -71.7]}}, {"nucleus": "⁶⁷Zn of atom 70", "neighbours": "O at 1.99, 2.03, 2.21 and 2.42 Å; H at 1.82 Å; nearest metal Ga at 3.00 Å", "from_the_defect_Å": 1.82, "in_the_perfect_film": "O at 2.01, 2.02, 2.12 and 2.15 Å; nearest metal Ga at 3.05 Å", "moved_from_there_Å": 0.35, "spin_in_s,_p_and_d": {"r²SCAN": "0.006 0.006 0.003", "LAK": "0.005 0.006 0.003", "HSE06": "0.006 0.006 0.003"}, "isotropic_coupling_MHz": {"r²SCAN": 26.4, "LAK": 23.8, "HSE06": 24.9}, "principal_values_MHz": {"r²SCAN": [24.5, 25.4, 29.3], "LAK": [21.9, 22.7, 26.8], "HSE06": [23.2, 23.9, 27.6]}}, {"nucleus": "⁶⁷Zn of atom 61", "neighbours": "O at 1.93, 1.97, 2.01, 2.18 and 2.37 Å; nearest metal Ga at 2.95 Å", "from_the_defect_Å": 4.99, "in_the_perfect_film": "O at 1.93, 1.98, 2.00, 2.14 and 2.47 Å; nearest metal Ga at 2.97 Å", "moved_from_there_Å": 0.07, "spin_in_s,_p_and_d": {"r²SCAN": "0.006 0.003 0.001", "LAK": "0.005 0.003 0.001", "HSE06": "0.005 0.003 0.001"}, "isotropic_coupling_MHz": {"r²SCAN": 25.8, "LAK": 22.8, "HSE06": 21.1}, "principal_values_MHz": {"r²SCAN": [25.0, 25.2, 27.1], "LAK": [22.1, 22.2, 24.2], "HSE06": [20.4, 20.5, 22.4]}}, {"nucleus": "⁶⁹Ga of atom 15", "neighbours": "O at 1.90, 1.91, 1.93, 1.95 and 1.96 Å; nearest metal Ga at 2.89 Å", "from_the_defect_Å": 4.76, "in_the_perfect_film": "O at 1.89, 1.91, 1.94, 1.97 and 1.97 Å; nearest metal Ga at 2.92 Å", "moved_from_there_Å": 0.1, "spin_in_s,_p_and_d": {"r²SCAN": "0.003 0.000 0.000", "LAK": "0.002 0.000 0.000", "HSE06": "0.002 0.000 0.000"}, "isotropic_coupling_MHz": {"r²SCAN": 55.1, "LAK": 47.3, "HSE06": 44.5}, "principal_values_MHz": {"r²SCAN": [54.2, 54.5, 56.5], "LAK": [46.3, 46.8, 48.6], "HSE06": [43.6, 43.9, 46.0]}}], "ESR_pattern's_standard_deviation_mT": {"whole": {"r²SCAN": 191.3, "LAK": 201.2, "HSE06": 195.3}, "without_the_nucleus_that_adds_most": {"r²SCAN": 3.2, "LAK": 2.8, "HSE06": 2.5}}, "run_times": ["r²SCAN single point with spin, and hyperfine couplings, in VASP (174 atoms): 2,039 s on 16 vCPUs (AMD EPYC).", "LAK single point with spin, and hyperfine couplings, in VASP (174 atoms): 2,135 s on 16 vCPUs (Intel Xeon).", "HSE06 single point with spin, and hyperfine couplings, in VASP (174 atoms): 4,347 s on 32 vCPUs (AMD EPYC)."]}